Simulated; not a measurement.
{"formula": "Ti3Fe5B2", "space_group": "P4/mbm", "property": "Bader charges", "method": {"name": "r²SCAN, with Bader's analysis of the density", "program": "our DFT code", "known_error": "In our tests on over 100 crystals, our DFT code's and VASP's mean charges of an element differed by 0.01 e in the median, and by about 0.3 e at most, in perchlorates, where our DFT code's match a calculation with all the electrons."}, "notes": ["Sites are numbered by element in the order of the structure's list, and are given only where an element's atoms differ by 0.05 e or more.", "A Bader charge is not an oxidation state: in a salt it's usually smaller, and in an alloy it also counts how the atoms share the space.", "Our own script averages the atoms' charges, and gives any maximum of the density on a bond between two like atoms of a non-metal or metalloid to those atoms.", "Electrons between the atoms, as in an electride, count as an atom's unless the density has a maximum there.", "The remaining notes are on the crystal's structure and ground state.", "r²SCAN puts the magnetic metals Cr, Fe and Co too low in energy beside many of their compounds, so one that has been made can seem unstable, most of all where that element is among its competing phases.", "r²SCAN can give a metal moments that are too large, or that the real one lacks, and can choose the wrong order."], "caution": "The crystal's structure or ground state is in some doubt; see the notes after the results.", "structure": {"cell": {"a": 8.541, "c": 2.986}, "sites": [["Ti", "2a", 0, 0, 0], ["Ti", "4g", 0.1748, 0.6748, 0], ["Fe", "2c", 0, 0.5, 0.5], ["Fe", "8j", 0.0684, 0.2197, 0.5], ["B", "4g", 0.3789, 0.8789, 0]], "relaxed_in": "r²SCAN", "starting_structure": "a guess, made by putting other elements into another crystal's structure, and relaxing or resizing it with learned potentials"}, "values": {"mean_charges_e": {"Ti": 1.37, "Fe": -0.51, "B": -0.77}, "charges_of_unlike_sites_e": {"Ti1": 1.22, "Ti2": 1.45, "Fe1": -0.23, "Fe2": -0.59}, "mean_basin_volumes_Å3": {"Ti": 9.3, "Fe": 12.8, "B": 8.6}}, "ground_state": {"method": "r²SCAN", "program": "our DFT code", "energy_above_hull_meV_per_atom": 169, "magnetic_order": "ferrimagnetic", "kind_of_order_is_decided_in_this_method": false}, "notes_on_the_results": {"notes": ["The remaining notes are on the crystal's structure and ground state.", "The magnetic order is undecided, since the lowest states are too close to rank with confidence."]}, "run_times": {"this_property": ["Our DFT code, r²SCAN single point with Bader charges (20 atoms, 384 k-points, spin-polarised): 68 s on 16 vCPUs (AMD EPYC)."]}}